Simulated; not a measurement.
{"material": "amorphous SiO₂/largely crystalline HfO₂ with an oxide layer of 50% Sm and 50% V", "family": "dipole layers between amorphous silica and largely crystalline hafnia", "design": {"dopant": "Sm", "codopant": "V", "share": 50}, "added_cations_1e14_per_cm2": {"Sm": 3.63, "V": 3.63}, "method": "Learned potentials made this structure. NEP89 quenched the two films, and PET-MAD relaxed them, and then, with every mass set to 25 u, melted the middle of the stack at 5000 K, held it at 3200 K for 4.5 ps, cooled it to 1400 K in 9 ps and then to 100 K, and relaxed it. r²SCAN in our DFT code at 500 eV (PAW, Γ point, dipole correction) then relaxed it for up to 12 steps, towards 0.12 eV/Å. Atoms tagged 0 stayed where the potentials put them, and those tagged 2 moved as one body. The undoped stacks' and crystalline oxides' values were calculated beforehand in our DFT code, with the same PAW files. A threshold shift is the vacuum step of a blank, which is the same stack with a layer of HfO₂, less this stack's. The learned potential is poor for open 4f shells, so it melted Y in place of Sm, and only the DFT relaxation tells the two apart. There Sm is trivalent, with its 4f electrons held in the core, so their levels are left out of the gap.", "check_against_measurements": "This method missed its check: for six elements, differences between mean shifts were 0.32 V off, where 0.25 was allowed and predicting no change gives 0.44. That supports a large change's direction, and not its size. The other quantities are unchecked. No measured shift was compared for Sm. No measured shift was compared for V.", "limits": "There is no silicon channel, gate metal or fixed charge, and the layer was put at the interface by hand. The potentials have no explicit long-range electrostatics. PET-MAD's energies favour large dipoles more than r²SCAN's do, so it probably exaggerates differences between layers. The slab's free faces can set its gap. The melt's height is fixed by an assumed volume for each oxide, which the added thickness mostly repeats.", "note": "This is one small glass. Its step scatters from glass to glass by 0.6 to 1.2 V, depending on the layer, so only the mean of many is a prediction. A state's shares are as our DFT code divides it among the atoms, and another division would give other shares.", "caution": "Some of these results are doubtful; see the notes after them.", "zero_of_the_shifts": "The blank only adds HfO₂ to HfO₂, which should shift nothing, yet its vacuum step lies 0.26 ± 0.05 V from that of the stack with no layer, for an unknown cause. So the zero of these shifts is unsure by about that much, and those from the blank were mostly more negative than the measured ones. This layer's mean shift is negative from the blank and positive from the stack with no layer, so the calculation doesn't show which way it moves a threshold.", "threshold_shift_of_all_cells_V": {"mean": -0.241, "standard_error": 0.066, "cells": 127, "mean_from_the_stack_with_no_layer": 0.026}, "r2SCAN": {"vacuum_step_hafnia_less_silica_eV": -2.481, "slab_gap_eV": 2.603, "highest_filled_state_shares": {"O": 0.96, "Si": 0.03, "Hf": 0.0, "Sm": 0.01, "V": 0.0}, "lowest_empty_state_shares": {"O": 0.27, "Si": 0.0, "Hf": 0.04, "Sm": 0.01, "V": 0.68}, "threshold_shift_V": 0.91, "largest_force_left_eV_per_angstrom": 0.077, "dopants": {"Sm": {"effective_coordination_number": 4.68, "oxygen_bond_angstrom": 2.293, "share_of_its_oxygens_on_Si": 0.58, "share_of_its_oxygens_on_Hf": 0.26}, "V": {"effective_coordination_number": 3.9, "oxygen_bond_angstrom": 1.718, "share_of_its_oxygens_on_Si": 0.19, "share_of_its_oxygens_on_Hf": 0.5}}, "Si_O_Si_bridges": 43, "oxygens_on_one_Si": 11, "O_O_bonds": 0}, "structure_from_the_learned_potentials": {"cell_angstrom": [10.5, 10.5, 30.0], "elements": "O Si Si O O Si Si O O Si O O O O O O Si Si O O O O O Si O O O O O Si O O Si Si Si O O O O O Si O Si O O Si O Si O O O O O O Si Si Si O Si O Si O O O O O Si Si Si O O O O O O O Hf O O Hf Hf O Hf O Hf O O Hf O O O Hf O O Hf O Hf O O Hf O O O O Hf O O O Hf Hf O O O Hf O Hf O Hf O O O Hf O Hf O Hf O O O Hf O O Hf O O Hf O Hf O O O Hf O O O Sm V V O O O O O O O O O O O Sm O Sm O V O V Sm O", "tags": "011101101001001000001100111100000101100011010011010001100011010011011000122121121211212112122221111211222212211222212111211221121211122122112122111111111111111111111111", "positions_angstrom": [[3.617, 1.126, 7.595], [8.106, 0.914, 12.239], [3.42, 4.256, 13.454], [4.563, 8.14, 11.318], [2.63, 7.328, 5.769], [8.133, 5.4, 12.715], [1.771, 1.006, 11.024], [6.095, 4.151, 6.006], [8.594, 8.044, 10.728], [1.507, 3.139, 6.391], [9.418, 0.23, 6.222], [2.573, 7.881, 12.943], [2.141, 4.634, 6.152], [0.182, 6.115, 6.214], [6.104, 2.977, 10.397], [10.441, 2.784, 6.059], [6.279, 2.517, 6.196], [1.749, 6.162, 6.545], [7.219, 9.412, 7.074], [8.988, 1.961, 8.145], [1.275, 1.867, 12.26], [8.962, 1.641, 13.417], [2.459, 2.173, 5.495], [8.832, 9.543, 7.175], [6.949, 4.292, 12.57], [2.582, 10.187, 11.568], [7.954, 9.791, 12.598], [3.164, 0.638, 15.01], [9.32, 8.074, 6.779], [2.61, 7.685, 8.864], [4.846, 8.746, 6.535], [6.202, 2.205, 7.795], [6.778, 5.261, 6.996], [8.559, 8.275, 12.347], [9.443, 6.507, 7.15], [0.511, 0.852, 9.951], [6.614, 1.645, 12.524], [1.699, 2.822, 7.986], [9.465, 6.393, 8.782], [7.808, 2.2, 5.744], [2.944, 8.606, 11.59], [6.632, 6.42, 10.329], [3.26, 8.761, 6.312], [2.049, 8.103, 10.3], [5.09, 1.649, 5.479], [9.194, 1.832, 6.52], [2.907, 1.726, 10.11], [3.85, 2.074, 15.483], [9.324, 9.931, 8.674], [8.84, 5.477, 11.22], [3.969, 6.852, 9.178], [2.619, 8.9, 7.79], [6.53, 4.688, 8.496], [1.647, 9.747, 16.989], [5.986, 3.101, 12.0], [3.077, 2.262, 8.622], [6.088, 8.315, 7.442], [6.265, 6.781, 6.951], [8.358, 6.56, 10.103], [8.539, 1.111, 10.689], [3.602, 1.123, 5.964], [4.457, 3.446, 12.436], [8.343, 5.433, 6.651], [1.749, 6.509, 8.152], [4.206, 5.513, 14.054], [3.751, 3.952, 19.714], [5.746, 3.326, 8.873], [9.494, 0.892, 9.372], [5.275, 7.341, 10.072], [5.972, 8.356, 9.074], [3.092, 10.142, 5.462], [4.138, 3.494, 8.722], [9.936, 7.911, 13.018], [0.325, 7.834, 22.515], [0.374, 9.585, 24.47], [0.538, 1.679, 15.695], [1.739, 9.584, 22.995], [4.349, 9.129, 20.456], [1.266, 4.014, 18.432], [6.988, 2.577, 23.013], [8.208, 5.761, 19.009], [5.577, 0.832, 22.525], [5.373, 4.578, 20.434], [0.872, 7.682, 18.905], [9.58, 4.328, 24.105], [1.739, 6.135, 20.843], [8.432, 9.581, 24.535], [0.579, 4.5, 20.265], [0.938, 1.467, 18.565], [8.1, 4.327, 22.726], [7.308, 5.302, 14.926], [6.988, 6.078, 23.013], [3.175, 9.582, 24.529], [8.434, 6.081, 24.535], [1.739, 2.583, 22.992], [6.851, 9.63, 20.973], [6.068, 7.919, 20.326], [4.493, 6.526, 20.2], [7.46, 10.211, 16.29], [6.991, 9.579, 23.009], [8.911, 1.383, 17.985], [9.338, 3.98, 18.9], [5.618, 2.577, 24.486], [5.573, 4.327, 22.527], [1.738, 6.084, 22.995], [2.854, 7.834, 22.711], [6.911, 6.07, 20.846], [8.103, 7.829, 22.722], [9.578, 7.83, 24.105], [2.749, 2.52, 18.824], [6.035, 8.759, 18.346], [5.574, 7.823, 22.526], [8.433, 2.577, 24.538], [9.58, 0.83, 24.104], [5.619, 6.076, 24.486], [2.869, 7.795, 20.009], [0.323, 4.332, 22.513], [7.817, 2.494, 19.346], [8.14, 7.808, 19.315], [3.638, 1.091, 19.799], [0.375, 2.583, 24.47], [10.128, 8.066, 20.453], [6.759, 4.303, 18.953], [4.321, 4.331, 24.107], [5.618, 9.58, 24.476], [7.959, 9.89, 18.107], [9.474, 9.874, 19.884], [2.857, 0.831, 22.709], [1.444, 2.678, 20.849], [4.322, 7.83, 24.107], [9.654, 6.018, 20.402], [1.418, 9.354, 20.835], [0.212, 0.896, 20.364], [2.852, 4.336, 22.711], [0.374, 6.081, 24.471], [5.342, 0.551, 20.458], [0.328, 0.837, 22.513], [4.323, 0.83, 24.106], [8.342, 3.229, 16.29], [9.21, 2.129, 20.677], [8.105, 0.83, 22.718], [10.356, 2.815, 17.345], [3.176, 2.582, 24.522], [3.176, 6.084, 24.526], [8.709, 5.9, 17.047], [7.391, 1.478, 15.179], [4.883, 7.972, 17.224], [8.752, 4.821, 15.705], [0.953, 7.208, 15.989], [3.342, 7.881, 18.063], [9.616, 8.831, 17.198], [5.548, 6.477, 16.904], [0.022, 4.272, 15.789], [6.64, 0.842, 18.932], [2.977, 3.146, 14.589], [0.896, 9.784, 14.406], [9.398, 4.974, 13.697], [7.528, 7.005, 12.962], [1.908, 4.739, 13.035], [5.716, 6.767, 14.613], [3.444, 2.317, 17.019], [0.447, 3.044, 13.761], [4.828, 8.576, 15.678], [0.682, 8.298, 17.209], [5.405, 2.118, 15.207], [1.545, 0.208, 15.503], [1.034, 6.762, 13.774], [6.342, 2.571, 20.859]]}, "structure_after_r2SCAN": {"cell_angstrom": [10.5, 10.5, 30.0], "elements": "O Si Si O O Si Si O O Si O O O O O O Si Si O O O O O Si O O O O O Si O O Si Si Si O O O O O Si O Si O O Si O Si O O O O O O Si Si Si O Si O Si O O O O O Si Si Si O O O O O O O Hf O O Hf Hf O Hf O Hf O O Hf O O O Hf O O Hf O Hf O O Hf O O O O Hf O O O Hf Hf O O O Hf O Hf O Hf O O O Hf O Hf O Hf O O O Hf O O Hf O O Hf O Hf O O O Hf O O O Sm V V O O O O O O O O O O O Sm O Sm O V O V Sm O", "tags": "011101101001001000001100111100000101100011010011010001100011010011011000122121121211212112122221111211222212211222212111211221121211122122112122111111111111111111111111", "positions_angstrom": [[3.617, 1.126, 7.595], [8.108, 0.937, 12.177], [3.437, 4.203, 13.341], [4.642, 8.056, 11.349], [2.63, 7.328, 5.769], [8.057, 5.476, 12.817], [1.817, 0.93, 10.963], [6.095, 4.151, 6.006], [8.567, 8.082, 10.606], [1.507, 3.139, 6.391], [9.418, 0.23, 6.222], [2.723, 7.927, 12.991], [2.141, 4.634, 6.152], [0.182, 6.115, 6.214], [6.132, 2.929, 10.364], [10.441, 2.784, 6.059], [6.279, 2.517, 6.196], [1.749, 6.162, 6.545], [7.219, 9.412, 7.074], [8.988, 1.961, 8.145], [1.3, 1.704, 12.239], [8.968, 1.628, 13.368], [2.459, 2.173, 5.495], [8.832, 9.543, 7.175], [6.966, 4.28, 12.488], [2.708, 10.151, 11.472], [7.946, 9.828, 12.522], [3.071, 0.594, 14.787], [9.32, 8.074, 6.779], [2.61, 7.685, 8.864], [4.846, 8.746, 6.535], [6.202, 2.205, 7.795], [6.778, 5.261, 6.996], [8.555, 8.33, 12.213], [9.443, 6.507, 7.15], [0.557, 0.8, 9.896], [6.621, 1.629, 12.484], [1.699, 2.822, 7.986], [9.465, 6.393, 8.782], [7.808, 2.2, 5.744], [3.034, 8.578, 11.581], [6.645, 6.383, 10.291], [3.26, 8.761, 6.312], [2.088, 8.035, 10.344], [5.09, 1.649, 5.479], [9.194, 1.832, 6.52], [2.928, 1.734, 10.108], [3.807, 1.967, 15.365], [9.324, 9.931, 8.674], [8.83, 5.544, 11.296], [3.969, 6.852, 9.178], [2.619, 8.9, 7.79], [6.53, 4.688, 8.496], [1.633, 9.681, 16.858], [6.017, 3.083, 11.956], [3.077, 2.262, 8.622], [6.088, 8.315, 7.442], [6.265, 6.781, 6.951], [8.368, 6.545, 10.103], [8.595, 1.162, 10.658], [3.602, 1.123, 5.964], [4.476, 3.374, 12.371], [8.343, 5.433, 6.651], [1.749, 6.509, 8.152], [4.187, 5.495, 13.895], [3.615, 3.726, 19.547], [5.746, 3.326, 8.873], [9.528, 0.893, 9.341], [5.305, 7.299, 10.04], [5.972, 8.356, 9.074], [3.092, 10.142, 5.462], [4.138, 3.494, 8.722], [9.949, 7.979, 12.86], [0.153, 7.641, 22.344], [0.201, 9.392, 24.298], [0.467, 1.614, 15.589], [1.567, 9.391, 22.824], [4.175, 8.929, 20.297], [1.131, 3.855, 18.298], [6.816, 2.384, 22.842], [8.056, 5.577, 18.844], [5.405, 0.639, 22.354], [5.23, 4.365, 20.25], [0.741, 7.543, 18.771], [9.408, 4.135, 23.934], [1.59, 5.929, 20.683], [8.26, 9.388, 24.364], [0.414, 4.32, 20.1], [0.701, 1.329, 18.394], [7.927, 4.134, 22.555], [7.395, 5.505, 14.551], [6.816, 5.885, 22.842], [3.003, 9.389, 24.358], [8.262, 5.888, 24.364], [1.567, 2.39, 22.821], [6.678, 9.432, 20.806], [5.896, 7.716, 20.167], [4.341, 6.313, 20.021], [7.296, 9.779, 16.12], [6.819, 9.386, 22.838], [8.591, 1.318, 17.531], [9.175, 3.81, 18.755], [5.446, 2.384, 24.314], [5.4, 4.134, 22.356], [1.566, 5.891, 22.824], [2.682, 7.641, 22.54], [6.766, 5.87, 20.679], [7.931, 7.636, 22.55], [9.406, 7.637, 23.934], [2.576, 2.317, 18.67], [5.846, 8.556, 18.215], [5.402, 7.63, 22.355], [8.261, 2.384, 24.367], [9.408, 0.638, 23.933], [5.447, 5.882, 24.314], [2.717, 7.579, 19.849], [0.151, 4.139, 22.342], [7.636, 2.29, 19.105], [7.971, 7.633, 19.149], [3.452, 0.873, 19.64], [0.203, 2.39, 24.299], [9.958, 7.903, 20.273], [6.597, 4.124, 18.753], [4.149, 4.138, 23.936], [5.446, 9.386, 24.305], [7.772, 9.596, 17.944], [9.32, 9.707, 19.664], [2.684, 0.638, 22.538], [1.279, 2.485, 20.684], [4.149, 7.637, 23.936], [9.516, 5.864, 20.213], [1.234, 9.198, 20.686], [0.092, 0.681, 20.192], [2.68, 4.143, 22.54], [0.202, 5.888, 24.3], [5.175, 0.353, 20.278], [0.155, 0.644, 22.342], [4.151, 0.637, 23.934], [8.217, 3.325, 16.049], [9.028, 1.857, 20.4], [7.933, 0.637, 22.547], [10.198, 2.734, 17.159], [3.004, 2.389, 24.35], [3.004, 5.891, 24.355], [8.576, 5.897, 16.924], [7.427, 1.261, 15.195], [4.678, 7.854, 17.041], [8.738, 4.876, 15.541], [0.882, 7.121, 15.89], [3.154, 7.652, 17.904], [9.582, 8.761, 17.08], [5.379, 6.443, 16.537], [-0.044, 4.28, 15.763], [6.497, 0.607, 18.759], [3.019, 3.141, 14.532], [0.799, 9.715, 14.314], [9.47, 5.04, 13.652], [7.499, 7.148, 12.822], [1.941, 4.657, 12.861], [5.54, 7.049, 14.226], [3.308, 2.106, 16.894], [0.41, 3.02, 13.63], [4.537, 8.646, 15.601], [0.651, 8.234, 17.086], [5.378, 1.939, 15.209], [1.492, 0.152, 15.372], [1.033, 6.725, 13.621], [6.186, 2.375, 20.664]]}, "notes_on_the_results": {"known_limit": "Where our DFT code holds a lanthanide's 4f shell in the core, it uses pslibrary's PAW files with an added f projector. That projector was set by agreement with VASP, so a repeat in VASP isn't wholly independent. "}, "run_times": ["melt and quench of 2 cells with the learned potential PET-MAD, 64 runs (168 atoms): 2,203 to 5,305 s each on 4 vCPUs (AMD EPYC, Intel Xeon).", "r²SCAN relaxation in our DFT code, 128 runs (168 atoms): 153 to 782 s each on 16 vCPUs (AMD EPYC, Intel Xeon).", "HSE06 single point in our DFT code, 4 runs (168 atoms): 536 to 917 s each on 16 vCPUs (AMD EPYC)."]}